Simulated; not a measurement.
{"title": "Mo dissolved in CsCl-type RuSi", "series": ["Guests in CsCl-type RuSi, between the sites", "Guests in CsCl-type RuSi, on the Ru site", "Guests in CsCl-type RuSi, on the Si site", "Mo in silicides, between the sites", "Mo in silicides, on a metal's site", "Mo in silicides, on a non-metal's site"], "method": "Plane-wave PAW DFT in our DFT code, in a neutral periodic cell of the ideal crystal, of fixed size, at 0 K, with no zero-point energy or spin–orbit coupling. The learned potential PET-OMat-S 1.0 proposed starting structures, and gives none of the values. r²SCAN relaxed them with quicker settings: a 2×2×2 k-mesh, a smearing of 0.2 eV, coarser grids, larger cores for a host's late metals, and plane waves that fade out around 390 eV. r²SCAN's energies are single points at those structures, on a 6×6×6 mesh (interpolated from a coarser one) with that cutoff at 450 eV and a search for lower electronic and magnetic states, and are extrapolated from a smearing of 0.1 eV to none. PBEsol, RPBE and optB86b-vdW gave single points on the coarse mesh, with spin only where r²SCAN has moments and with those structures stretched to each one's own lattice, and take r²SCAN's correction for the mesh.", "definitions": "A solution energy is that of putting one guest atom in the crystal, and is positive where that costs energy. The guest comes from body-centred cubic Mo. A removed host atom goes to a reservoir at either of two limits. Each is where the host meets that pure element (hexagonal close-packed Ru; diamond-cubic Si) or, if that comes first, where the other element's vacancies cost nothing. Each method has its own limits, which are named as in r²SCAN. These are outer bounds, which ignore antisites, the host's other compounds and any that the guest would form. A relaxation volume is by how much the defect would swell a free crystal, from the cell's pressure. The strain energy is roughly what that swelling would take off the solution energy, and hasn't been taken off. A route's highest saddle includes the making of any vacancy, and so is its activation energy in equilibrium, along its easiest direction. Routes and sites that aren't listed aren't compared, and may be lower.", "known_errors": "These solution energies haven't been checked against measurements. Interstitials' barriers in compounds haven't been checked against measurements. In compounds, activation energies were on average 51% off the measured ones, and 9 of 10 were too high. That misses our mark for the values. In tests, a final mesh 1.6 times as dense moved 9 solution energies by 0.03 eV on average (0.9% of their size, and 0.06 eV at most). Cells of twice the size moved 15 solution energies by 0.05 eV on average (1.4% of their size, and 0.19 eV at most). VASP in our DFT code's place moved 9 solution energies by 0.01 eV on average (0.3% of their size, and 0.03 eV at most).", "doubts": ["Some of these results are doubtful; see the notes after them."], "host": {"name": "CsCl-type RuSi", "structure": "CsCl type", "space_group": "Pm-3m (221)", "r²SCAN lattice constants, Å": [2.914, 2.914, 2.914], "r²SCAN bulk modulus, GPa": 279, "supercell": "108 sites, at least 12.36 Å from their images", "formation energy, eV per atom": {"r²SCAN": -0.65, "PBEsol": -0.71, "RPBE": -0.6, "optB86b-vdW": -0.59}, "r²SCAN mean Bader charges, e": {"Ru": -0.78, "Si": 0.78}, "r²SCAN chemical potentials, in eV from the pure elements'": {"Si-rich": {"Ru": -1.3, "Si": 0.0}}}, "sites": {"on the Ru site": {"solution energy, eV": {"against pure Ru": {"r²SCAN": 0.77, "PBEsol": 0.68, "RPBE": 0.69, "optB86b-vdW": 0.64}, "Ru-rich (where Si vacancies cost nothing)": {"PBEsol": 0.17, "RPBE": -0.04, "optB86b-vdW": 0.07}, "Si-rich": {"r²SCAN": -0.53, "PBEsol": -0.75, "RPBE": -0.51, "optB86b-vdW": -0.53}}, "in r²SCAN": {"guest's nearest atoms' distances, Å": {"Si": [2.52, 2.52, 2.52, 2.52, 2.52, 2.52, 2.52, 2.52], "Ru": [2.98, 2.98, 2.98, 2.98, 2.98, 2.98]}, "guest's Bader charge, e": 0.0, "guest's Bader volume, Å³": 13.8, "guest's moment, μB": 0.0, "relaxation volume, Å³": 1.7, "those distances in the perfect crystal, Å": {"Si": [2.52, 2.52, 2.52, 2.52, 2.52, 2.52, 2.52, 2.52], "Ru": [2.91, 2.91, 2.91, 2.91, 2.91, 2.91]}, "guest's distance from the site, Å": 0.0, "largest move of a host atom, Å": 0.06, "strain energy of the fixed cell, eV": 0.0, "atoms around the guest (x y z from it, Å)": "Si -1.45 -1.45 1.45; Si 1.46 -1.45 1.45; Si 1.45 1.46 1.45; Si -1.45 1.46 1.45; Si -1.45 -1.45 -1.45; Si 1.45 -1.45 -1.45; Si -1.45 1.46 -1.45; Si 1.45 1.46 -1.45; Ru 0.00 0.00 -2.98; Ru 0.00 -2.98 0.00; Ru -2.98 0.00 0.00; Ru 0.00 0.00 2.98; Ru 0.00 2.98 0.00; Ru 2.98 0.00 0.00"}}, "on the Si site": {"solution energy, eV": {"against pure Si": {"r²SCAN": 2.55, "PBEsol": 2.83, "RPBE": 2.51, "optB86b-vdW": 2.56}, "Ru-rich (where Si vacancies cost nothing)": {"r²SCAN": 2.28, "PBEsol": 1.91, "RPBE": 2.04, "optB86b-vdW": 1.95}, "Si-rich": {"r²SCAN": 2.55, "PBEsol": 2.83, "RPBE": 2.51, "optB86b-vdW": 2.56}}, "agreement": "r²SCAN, PBEsol, RPBE and optB86b-vdW put its value against pure Si from 2.51 to 2.83 eV, a spread of 13% of r²SCAN's value.", "in r²SCAN": {"guest's nearest atoms' distances, Å": {"Ru": [2.59, 2.59, 2.59, 2.59, 2.59, 2.59, 2.59, 2.59], "Si": [2.9, 2.9, 2.91, 2.91, 2.91, 2.91]}, "guest's Bader charge, e": 0.84, "guest's Bader volume, Å³": 11.9, "guest's moment, μB": 1.33, "relaxation volume, Å³": 6.0, "those distances in the perfect crystal, Å": {"Ru": [2.52, 2.52, 2.52, 2.52, 2.52, 2.52, 2.52, 2.52], "Si": [2.91, 2.91, 2.91, 2.91, 2.91, 2.91]}, "guest's distance from the site, Å": 0.0, "largest move of a host atom, Å": 0.06, "strain energy of the fixed cell, eV": 0.02, "atoms around the guest (x y z from it, Å)": "Ru 1.49 -1.49 -1.50; Ru 1.49 1.49 -1.50; Ru -1.49 1.49 -1.50; Ru -1.49 -1.49 -1.50; Ru 1.49 -1.49 1.50; Ru 1.49 1.49 1.50; Ru -1.49 1.49 1.50; Ru -1.49 -1.49 1.50; Si 0.00 0.00 -2.90; Si 0.00 0.00 2.90; Si 2.91 0.00 0.00; Si -2.91 0.00 0.00; Si 0.00 2.91 0.00; Si 0.00 -2.91 0.00"}}, "added, as an interstitial": {"solution energy, eV": {"r²SCAN": 7.9, "PBEsol": 7.79, "RPBE": 7.14, "optB86b-vdW": 7.29}, "agreement": "r²SCAN, PBEsol, RPBE and optB86b-vdW put it from 7.14 to 7.90 eV, a spread of 10% of r²SCAN's value.", "in r²SCAN": {"form": "The guest is on a site of Ru, 0.01 Å from its centre. Empty or shared site: Ru (2.9 Å from the guest). An atom of Ru (3.1 Å from the guest) lies off the sites, 2.17 Å from an atom of Si. An atom of Ru (3.1 Å from the guest) lies off the sites, 2.17 Å from an atom of Si.", "guest's nearest atoms' distances, Å": {"Si": [2.51, 2.51, 2.52, 2.52, 2.53, 2.53, 2.55, 2.55], "Ru": [2.97, 3.0, 3.0, 3.0, 3.0, 3.11, 3.11]}, "guest's Bader charge, e": 0.08, "guest's Bader volume, Å³": 13.8, "guest's moment, μB": 0.0, "relaxation volume, Å³": 29.5, "atoms around the guest (x y z from it, Å)": "Si 1.61 -1.60 1.06; Si -1.61 1.60 1.07; Si 1.43 -1.43 -1.51; Si -1.43 1.43 -1.51; Si -1.46 -1.46 -1.46; Si 1.46 1.46 -1.46; Si -1.44 -1.44 1.52; Si 1.44 1.44 1.52; Ru 0.00 0.00 -2.97; Ru 0.00 -3.00 -0.03; Ru 3.00 0.00 -0.03; Ru 0.00 3.00 -0.03; Ru -3.00 0.00 -0.03; Ru 0.78 -0.78 2.91; Ru -0.78 0.78 2.91", "strain energy of the fixed cell, eV": 0.57}}}, "compared": {"Ru-rich (where Si vacancies cost nothing)": {"lowest of these sites": {"r²SCAN": "Ru site", "PBEsol": "Ru site", "RPBE": "Ru site", "optB86b-vdW": "Ru site"}, "each route's highest saddle over the guest on its lowest site, eV": {"as an interstitial": {"r²SCAN": 9.5, "PBEsol": 8.89, "RPBE": 8.31, "optB86b-vdW": 8.38}, "by Ru vacancies": {"r²SCAN": 4.74, "PBEsol": 5.23, "RPBE": 4.44, "optB86b-vdW": 4.78}, "by Si vacancies": {"r²SCAN": 5.62, "PBEsol": 4.77, "RPBE": 4.73, "optB86b-vdW": 4.54}}, "lowest of these routes": {"r²SCAN": "by Ru vacancies", "PBEsol": "by Si vacancies", "RPBE": "by Ru vacancies", "optB86b-vdW": "by Si vacancies"}}, "Si-rich": {"lowest of these sites": {"r²SCAN": "Ru site", "PBEsol": "Ru site", "RPBE": "Ru site", "optB86b-vdW": "Ru site"}, "each route's highest saddle over the guest on its lowest site, eV": {"as an interstitial": {"r²SCAN": 9.77, "PBEsol": 9.81, "RPBE": 8.78, "optB86b-vdW": 8.98}, "by Ru vacancies": {"r²SCAN": 4.47, "PBEsol": 4.31, "RPBE": 3.97, "optB86b-vdW": 4.18}, "by Si vacancies": {"r²SCAN": 6.44, "PBEsol": 7.53, "RPBE": 6.14, "optB86b-vdW": 6.35}}, "lowest of these routes": {"r²SCAN": "by Ru vacancies", "PBEsol": "by Ru vacancies", "RPBE": "by Ru vacancies", "optB86b-vdW": "by Ru vacancies"}}}, "notes_on_the_results": {"doubts": ["In r²SCAN the guest and a vacancy on the Ru sites still repel by 0.22 eV when 5.05 Å apart. If that comes from the cell's size, that site's solution, binding and activation energies are off by up to as much.", "The route as an interstitial has doubts, which its own record lists.", "The route by Ru vacancies has doubts, which its own record lists.", "The route by Si vacancies has doubts, which its own record lists."]}, "run_times": ["r²SCAN relaxation of the perfect supercell, in our DFT code (108 atoms): 90 s on 16 vCPUs (Intel Xeon).", "r²SCAN single points at the full cutoff, on the fine mesh with a search for lower electronic states, and on the coarse mesh, in our DFT code, 10 runs (108 to 109 atoms): 24 to 42 s each on one H100.", "single points in PBEsol, RPBE, optB86b-vdW, in our DFT code, 4 runs (108 to 109 atoms): 11 to 44 s each on one H100.", "relaxations of a reference crystal or molecule in each functional, in our DFT code, 8 runs (1 to 8 atoms): 5 to 13 s each on 8 vCPUs (AMD EPYC).", "a search for single sites' forms with the learned potential PET-OMat-S 1.0, which only proposes structures, 2 runs (108 atoms): 41 to 52 s each on 4 vCPUs (Intel Xeon).", "r²SCAN relaxations of one site, in our DFT code, 2 runs (108 atoms): 90 to 220 s each on 8 vCPUs (AMD EPYC).", "a search for forms and paths with the learned potential PET-OMat-S 1.0, which only proposes structures, 2 runs (109 atoms): 3,382 to 4,407 s each on 8 vCPUs (AMD EPYC, Intel Xeon).", "a stretch of the search for the lowest path, which is many r²SCAN relaxations and elastic bands, in our DFT code (109 atoms): 1,322 s on one H100."]}